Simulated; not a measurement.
{"formula": "Ti3CrC2As2", "space_group": "P3m1", "property": "relaxed structure and formation energy", "method": {"name": "r²SCAN", "program": "dft", "known_error": "On magnetic metals in our tests, it missed measured formation enthalpies by 0.08 eV per atom and volumes by 2% on average. Its competing phases and elements may have used any of our builds. Put on one zero, their energies agreed within 0.13 meV per atom in nine of ten, but about one magnetic run in fifty ended in another state."}, "notes": ["A learned potential took the relaxation's first steps, and DFT finished it. No distortion of lower symmetry was looked for, except any that an order of spins or orbitals brings, so the crystal may be unstable against one.", "The hull is built from a list of measured and predicted phases of these elements, in the same method. Most of those were relaxed by a learned potential and then loosely by DFT, which in a few left the potential's cell as it was.", "In our tests the cohesive energies of 22 transition metals missed by 0.4 eV per atom on average, and a compound carries its elements' errors in proportion.", "The states at the Fermi level are averaged over about 0.1 eV.", "A label such as Ti1 counts that element's sites, in the structure's order.", "Our list of phases has no other structure of this formula, so none was compared.", "r²SCAN puts the magnetic metals Cr, Fe and Co too low in energy beside many of their compounds, so one that has been made can seem unstable, most of all where that element is among its competing phases. In our tests, the formation energies of CoSb, Co₂P, Zr₂Co, HfCo₂, FeGe, FeSi and Cr₃Si lay about 0.1 to 0.2 eV per atom above measured ones, but those of Pt's alloys with Cr or Fe (CrPt₃, FePt, FePt₃ and Fe₃Pt) lay about as far below.", "A non-collinear magnetic order, of which none was calculated, may be lower.", "r²SCAN can give a metal moments that are too large, or that the real one lacks, and can choose the wrong order."], "caution": "Some of these results are doubtful; see the notes after them.", "structure": {"cell": {"a": 3.203, "c": 11.626}, "sites": [["Ti", "1a", 0, 0, 0], ["Ti", "1a", 0, 0, 0.3146], ["Ti", "1b", "1/3", "2/3", 0.5097], ["Cr", "1b", "1/3", "2/3", 0.8154], ["C", "1c", "2/3", "1/3", 0.4124], ["C", "1c", "2/3", "1/3", 0.9072], ["As", "1a", 0, 0, 0.6709], ["As", "1b", "1/3", "2/3", 0.1571]], "relaxed_in": "r²SCAN", "before_relaxation": {"source": "a calculated one from the Open Quantum Materials Database", "space_group": "P3m1", "cell": {"a": 3.163, "c": 11.745}, "sites": [["Ti", "1a", 0, 0, 0], ["Ti", "1a", 0, 0, 0.3182], ["Ti", "1b", "1/3", "2/3", 0.5132], ["Cr", "1b", "1/3", "2/3", 0.8225], ["C", "1c", "2/3", "1/3", 0.4157], ["C", "1c", "2/3", "1/3", 0.9034], ["As", "1a", 0, 0, 0.6765], ["As", "1b", "1/3", "2/3", 0.1596]]}}, "values": {"formation_energy_eV_per_atom": -0.794, "energy_above_hull_meV_per_atom": 66, "cohesive_energy_eV_per_atom": 5.61, "band_gap_eV": 0.0, "states_at_fermi_level_per_eV_per_atom": 0.42, "unenhanced_sommerfeld_coefficient_mJ_per_K2_per_mol_of_atoms": 0.99, "density_g_per_cm3": 5.94, "volume_Å3_per_atom": 12.91, "magnetic_order": "antiferromagnetic", "kind_of_order_is_decided_in_this_method": true, "net_moment_μB_per_formula_unit": 0.0, "dimensions_of_bonding": 3, "is_polar": true, "nearest_neighbours_Å": {"Cr–C": 2.14, "Ti–C": 2.14, "Cr–As": 2.5, "Ti–As": 2.6}, "neighbours": {"Ti1": "3 C at 2.14 Å, 3 As at 2.60 Å, 3 Cr at 2.83 Å and 6 Ti at 3.20 Å [TiC₃As₃ octahedron, angles 76 to 97°]", "Ti2 and Ti3": "3 C at 2.17 Å, 3 As at 2.60 to 2.63 Å and 9 Ti at 2.93 to 3.20 Å [TiC₃As₃ octahedron, angles 75 to 95°]", "Cr": "3 C at 2.14 Å, 3 As at 2.50 Å and 3 Ti at 2.83 Å [CrC₃As₃ octahedron, angles 80 to 97°]", "C1": "6 Ti at 2.17 Å", "C2": "3 Cr at 2.14 Å and 3 Ti at 2.14 Å", "As1": "3 Cr at 2.50 Å and 3 Ti at 2.63 Å", "As2": "6 Ti at 2.60 Å"}, "shortest_distances_of_other_pairs_Å": {"Cr–Cr": 3.2}, "lowest_mixture_of_other_formulas": [{"formula": "Ti3C2As", "space_group": "P6_3/mmc", "share_of_atoms": 0.75, "formation_energy_eV_per_atom": -1.012, "structure_is_from": "OQMD"}, {"formula": "CrAs", "space_group": "P6_3/mmc", "share_of_atoms": 0.25, "formation_energy_eV_per_atom": -0.404, "structure_is_from": "the Materials Project"}], "energy_above_that_mixture_meV_per_atom": 66}, "notes_on_the_results": {"notes": ["Through its 3 C and 3 As, Ti1 shares a face with 1 Ti, edges with 6 Ti and 3 Cr, and corners with 6 Ti (Ti–As–Ti 138°) and 3 Cr. Through its 3 C and 3 As, Ti2 shares a face with 1 Ti, edges with 9 Ti, and corners with 9 Ti (Ti–C/As–Ti 138 to 180°). Through its 3 C and 3 As, Ti3 shares a face with 1 Cr, edges with 9 Ti, and corners with 3 Ti (Ti–C–Ti 180°) and 6 Cr. Through its 3 C and 3 As, Cr shares a face with 1 Ti, edges with 3 Ti and 6 Cr, and corners with 9 Ti.", "The formation energy is relative to ω-Ti (lower in r²SCAN than its usual form), antiferromagnetic bcc Cr, graphite and black As (not its usual form).", "In its magnetic order, a distortion shifts atoms by up to 0.06 Å, which is averaged out in the structure that is given."]}, "run_times": {"relaxation_and_ground_state": ["The learned potential PET-OMat, first guess at the structure, which DFT may not use (8 atoms): 10 s on 4 vCPUs (AMD EPYC).", "r²SCAN single point, 8 runs (8 atoms): from 9 s (363 k-points, light settings) to 18 s (432 k-points, spin-polarised, light settings) on 4 vCPUs (AMD EPYC), summing to 1.8 min.", "r²SCAN single point, 14 runs (spin-polarised): from 10 s (16 atoms, 225 k-points, light settings) to 3.1 min (32 atoms, 144 k-points, light settings) on 16 vCPUs, summing to 11 min.", "r²SCAN relaxation, 4 runs (spin-polarised): from 16 s (8 atoms, 576 k-points, 6 steps) to 2.2 min (32 atoms, 100 k-points, 7 steps) on 16 vCPUs (AMD EPYC), summing to 4.2 min.", "r²SCAN single point with band energies (32 atoms, 288 k-points, bands at 181 k-points, spin-polarised): 8.9 min on 16 vCPUs (Intel Xeon).", "Together these used 6.5 vCPU-hours."]}}